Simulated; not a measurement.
{"subject": "A step of wet etching: the Si–H bond of SiH₂(OH)–H, attacked in water by HF₂⁻, with 3 further water molecules", "context": "The molecule can be a dissolved product of etching. The etchant is met in buffered and dilute HF. Clusters and etchants are crossed systematically, so this needn't be a workable etch, and one step's rate isn't a film's etch rate.", "cluster_smiles": "O[SiH2:1][H:2]", "etchant_smiles": "[F-:3].F", "numbered_atoms": "1 is the centre, 2 leaves it, and 3 or an atom like it attacks. Protons on N, O, S and halogens are free to move, so the names are of the starting forms.", "total_charge": -1, "method": {"search": "A learned potential (OrbMol-v2), with a correction for the solvent that we fitted to DFT, searched at random for the complexes, intermediates and saddles, with protons passing directly or by way of the other molecules. It kept only paths on which the named etchant breaks the named bond, though a water may bind the centre too, and which leave the cluster's other bonds whole. So an attack by another of the molecules, on another bond or on a capping group may be faster. Most of that search ran on a quicker network that we taught to copy the potential, which then refined the lowest. All structures are closed shells, so no path by way of radicals, or of the solid's own electrons and holes, was searched.", "structures_and_vibrations": "B3LYP-D4 in PySCF, in a C-PCM continuum of water with SMD's radii (but at least 2 Å for metals), then converged the lowest candidates, followed each saddle downhill to both its ends by relaxations in short steps, and gave the vibrations, by differences of its forces. Its basis is def2-SVP on H to F, and def2-TZVP on heavier atoms without the main groups' f functions, with diffuse functions on N, chalcogens and halogens. Every structure, vibration and energy here is from DFT or beyond. ", "energies": "Final energies are single points by PySCF, in the def2-TZVPD basis with density fitting, in SMD's continuum of water at 25 °C, with SMD18's radii for Br and I and at least 2 Å for each metal. Elements past Kr have def2's scalar-relativistic core potentials, and there is no other relativity, no spin–orbit coupling and no counterpoise correction. The second continuum is C-PCM, with 1.2 times the van der Waals radii (1.32 Å for H, and at least 2.4 Å for metals) and no surface tensions. The values in a vacuum are on the same structures. There most ions with two or more negative charges don't bind their last electrons, which only the basis holds in. CCSD(T) is a composite estimate of its basis limit in a vacuum, with ωB97M-V's solvation energy added: Hartree–Fock in quadruple zeta, MP2's correlation extrapolated from triple and quadruple zeta (both by PySCF), and Psi4's DLPNO-CCSD(T) less its local MP2 in triple zeta, with its normal cut-offs, but for a tight one on pairs and looser ones on triples. The bases are jun-cc-pV(n+d)Z for H, B to F and Al to Cl, cc-pwCVnZ for the d block, and aug-cc-pwCVnZ less its highest diffuse shell for the heavier p block, with core potentials from Cu on. The d block's outer cores and the heavier p block's d shells are correlated, and other cores are frozen. On 14 small reactions of ours, the local approximation was 0.014 eV (0.6% of their mean size) from canonical CCSD(T) on average, and at most 0.04 eV (3%), and bound every complex a little too weakly.", "charges_and_bond_orders": "Charges, Wiberg's bond orders (both in intrinsic atomic orbitals) and frontier levels are ωB97M-V's in SMD. Atoms are numbered by their lines in that point's own structure, and angles are in degrees.", "free_energies": "A free energy adds to each method's energy the zero-point and thermal terms of a rigid rotor and harmonic oscillator, with Grimme's free-rotor entropy for soft modes, at 1 mol/L. Each state is the lowest arrangement that was found for it, with no symmetry number or entropy of conformers, so values are for one bond. Changes of conformer and of hydrogen bonds, the moves of protons away from an intermediate's centre or within the reactants' and products' complexes, and a metal's uptake of water are all taken to be fast.", "barriers_and_rates": "The barrier is the largest rise in free energy along the path, from the separate reactants, their complex, or any intermediate that is reached before that rise's top. B3LYP-D4, with estimated thermal terms, judges which minima off the path are so reached. But where such a minimum seemed deep enough to raise the barrier, and its way in lay within about 30 kJ/mol of that top, ωB97M-V at 25 °C settles it for all methods. Every method's barrier is along the path that is lowest by ωB97M-V, which needn't be its own lowest. Rates are Eyring's, with no tunnelling or recrossing. The continuum is that of pure water at 25 °C at every temperature, which is a rough stand-in for a hot or concentrated bath, and its own entropy is counted in the energy. Bringing molecules together costs a gas's entropy here, so a barrier from the separate reactants probably grows too fast with temperature, by roughly 15 kJ/mol in 100 K, and these rates give no reliable activation energy."}, "known_errors": "These calculations missed their check against measurements, in every method. On 31 measured rates of molecules in water, ωB97M-V's barriers are 13 kJ/mol (17%) off on average, which is over a hundredfold in rate. It orders 49 of 53 clearly different pairs of molecules' rates rightly, but its differences are about as far off as the measured ones are large. Against 19 etch rates of Si, Ge and their compounds, each taken as one site's barrier, it's 27 kJ/mol (30%) off, and orders only 16 of 21 clear pairs rightly, so it doesn't predict selectivities. Its 22 activation energies are 30 kJ/mol (51%) too low on average. No molecule tested an oxidation, fluoride's attack on Si, or any bond of Si or Ge but Si–O, and nothing tested HfO₂, ZrO₂, a low-k film or any III–V compound but AlN. For Si–Si and Si–H bonds, ωB97M-V's barriers are 4 kJ/mol (5%) off on average against five etch rates of silicon, in baths with no oxidant. In our own tests, three new searches in place of the one, with an earlier and less thorough way of following them up, moved 102 barriers by 4 kJ/mol (6%) on average, 13 of them by over 10, and by at most 26. Converging and vibrating the structures again in a triple-zeta basis on every atom moved 21 smaller cases' barriers by 1.2 kJ/mol (1.4%) on average, and by at most 4. The forces leave out the grid's response. Adding it, on a finer grid, moved 34 structures' free energies by 0.3 kJ/mol on average (0.4% of a typical barrier), and by at most 3.", "separate_reactants": {"about": "The zero of every level is the cluster alone at 1 mol/L, and the etchant together with its waters at 1 mol/L, each in the continuum. The etchant's waters are arranged as in a further search, for forms with fewer hydrogen bonds, whose softer vibrations lower the free energy. ", "cluster": {"centre": "Si2", "centre's_charge": 1.05, "centre's_neighbours": [{"atoms": "Si2–H4", "group": "H, which leaves", "length_ang": 1.485, "bond_order": 0.91, "charge": -0.19}, {"atoms": "Si2–O1", "group": "OH", "length_ang": 1.662, "bond_order": 0.75, "charge": -0.92, "hydrogen_bonds_accepted": 0, "angle_from_the_leaving_atom": 111}, {"atoms": "Si2–H5", "group": "H", "length_ang": 1.485, "bond_order": 0.91, "charge": -0.19, "angle_from_the_leaving_atom": 109}, {"atoms": "Si2–H6", "group": "H", "length_ang": 1.479, "bond_order": 0.93, "charge": -0.17, "angle_from_the_leaving_atom": 110}], "highest_filled_eV": -11.033, "lowest_empty_eV": 0.998}, "etchant_with_its_waters": {"molecules": "HF₂⁻ + 3 H₂O", "highest_filled_eV": -11.33, "imaginary_modes_counted_as_real_per_cm": ["52i"]}}, "mechanism": "associative: the centre takes a new group, and the bond breaks afterwards", "lowest_path_found": [{"point": "the reactants' complex", "molecules": "SiH₄O + HF₂⁻ + 3 H₂O", "free_energy_at_25_C_kJ_per_mol": {"ωB97M-V": 28.1, "PBE0-D3(BJ)": 23.3, "r²SCAN-D4": 19.0, "LC-ωPBE-D3(BJ)": 31.0, "CCSD(T)": 31.9, "ωB97M-V in C-PCM": 25.6}, "energy_without_thermal_terms_by_ωB97M-V_kJ_per_mol": -34.7, "centre": "Si2", "centre's_charge": 1.04, "centre's_neighbours": [{"atoms": "Si2–H3", "group": "H, which leaves", "length_ang": 1.48, "bond_order": 0.93, "charge": -0.17}, {"atoms": "Si2–O1", "group": "OH", "length_ang": 1.656, "bond_order": 0.75, "charge": -0.89, "hydrogen_bonds_accepted": 2, "angle_from_the_leaving_atom": 106}, {"atoms": "Si2–H10", "group": "H", "length_ang": 1.485, "bond_order": 0.91, "charge": -0.19, "angle_from_the_leaving_atom": 110}, {"atoms": "Si2–H11", "group": "H", "length_ang": 1.485, "bond_order": 0.91, "charge": -0.19, "angle_from_the_leaving_atom": 110}]}, {"point": "saddle 1", "what": "Between the two ends of its descents, Si2–F5 forms.", "unstable_mode_per_cm": "31i", "that_mode_mostly_changes": ["Si2–F5"], "free_energy_at_25_C_kJ_per_mol": {"ωB97M-V": 50.4, "PBE0-D3(BJ)": 49.3, "r²SCAN-D4": 45.0, "LC-ωPBE-D3(BJ)": 54.1, "CCSD(T)": 57.6, "ωB97M-V in C-PCM": 48.8}, "energy_without_thermal_terms_by_ωB97M-V_kJ_per_mol": -12.1, "centre": "Si2", "centre's_charge": 1.03, "centre's_neighbours": [{"atoms": "Si2–H3", "group": "H, which leaves", "length_ang": 1.482, "bond_order": 0.9, "charge": -0.2}, {"atoms": "Si2–O1", "group": "OH", "length_ang": 1.717, "bond_order": 0.64, "charge": -0.96, "hydrogen_bonds_accepted": 0, "angle_from_the_leaving_atom": 103}, {"atoms": "Si2–F5", "group": "F", "length_ang": 2.235, "bond_order": 0.19, "charge": -0.66, "hydrogen_bonds_accepted": 2, "angle_from_the_leaving_atom": 79}, {"atoms": "Si2–H10", "group": "H", "length_ang": 1.482, "bond_order": 0.9, "charge": -0.21, "angle_from_the_leaving_atom": 115}, {"atoms": "Si2–H11", "group": "H", "length_ang": 1.476, "bond_order": 0.92, "charge": -0.19, "angle_from_the_leaving_atom": 118}]}, {"point": "intermediate 1", "what": "an adduct", "molecules": "SiH₄OF⁻ + HF + 3 H₂O", "free_energy_at_25_C_kJ_per_mol": {"ωB97M-V": 38.7, "PBE0-D3(BJ)": 35.7, "r²SCAN-D4": 33.1, "LC-ωPBE-D3(BJ)": 40.9, "CCSD(T)": 45.1, "ωB97M-V in C-PCM": 27.7}, "energy_without_thermal_terms_by_ωB97M-V_kJ_per_mol": -26.7, "centre": "Si2", "centre's_charge": 1.06, "centre's_neighbours": [{"atoms": "Si2–H3", "group": "H, which leaves", "length_ang": 1.486, "bond_order": 0.9, "charge": -0.22}, {"atoms": "Si2–O1", "group": "OH", "length_ang": 1.896, "bond_order": 0.43, "charge": -0.8, "hydrogen_bonds_accepted": 2, "angle_from_the_leaving_atom": 87}, {"atoms": "Si2–F4", "group": "F", "length_ang": 1.759, "bond_order": 0.43, "charge": -0.7, "hydrogen_bonds_accepted": 0, "angle_from_the_leaving_atom": 91}, {"atoms": "Si2–H10", "group": "H", "length_ang": 1.488, "bond_order": 0.89, "charge": -0.22, "angle_from_the_leaving_atom": 121}, {"atoms": "Si2–H11", "group": "H", "length_ang": 1.489, "bond_order": 0.89, "charge": -0.22, "angle_from_the_leaving_atom": 120}]}, {"point": "saddle 2", "what": "Between the two ends of its descents, Si2–H3 breaks and H12 moves from F5 to H3.", "unstable_mode_per_cm": "536i", "that_mode_mostly_changes": ["H3–H12", "F5–H12", "Si2–H3"], "free_energy_at_25_C_kJ_per_mol": {"ωB97M-V": 64.4, "PBE0-D3(BJ)": 56.8, "r²SCAN-D4": 43.1, "LC-ωPBE-D3(BJ)": 71.2, "CCSD(T)": 72.5, "ωB97M-V in C-PCM": 56.4}, "energy_without_thermal_terms_by_ωB97M-V_kJ_per_mol": 1.9, "centre": "Si2", "centre's_charge": 1.28, "centre's_neighbours": [{"atoms": "Si2–H3", "group": "H, which leaves", "length_ang": 1.794, "bond_order": 0.38, "charge": -0.3}, {"atoms": "Si2–O1", "group": "OH", "length_ang": 1.67, "bond_order": 0.71, "charge": -0.9, "hydrogen_bonds_accepted": 1, "angle_from_the_leaving_atom": 89}, {"atoms": "Si2–F4", "group": "F", "length_ang": 1.7, "bond_order": 0.48, "charge": -0.66, "hydrogen_bonds_accepted": 0, "angle_from_the_leaving_atom": 177}, {"atoms": "Si2–H10", "group": "H", "length_ang": 1.481, "bond_order": 0.86, "charge": -0.23, "angle_from_the_leaving_atom": 86}, {"atoms": "Si2–H11", "group": "H", "length_ang": 1.482, "bond_order": 0.85, "charge": -0.22, "angle_from_the_leaving_atom": 82}], "other_changing_bonds": [{"atoms": "H3–H12", "length_ang": 1.015, "bond_order": 0.4}, {"atoms": "F5–H12", "length_ang": 1.141, "bond_order": 0.41}]}, {"point": "the products' complex", "molecules": "SiH₃OF₂⁻ + H₂ + 3 H₂O", "free_energy_at_25_C_kJ_per_mol": {"ωB97M-V": -83.7, "PBE0-D3(BJ)": -70.2, "r²SCAN-D4": -86.0, "LC-ωPBE-D3(BJ)": -71.9, "CCSD(T)": -81.5, "ωB97M-V in C-PCM": -89.1}, "energy_without_thermal_terms_by_ωB97M-V_kJ_per_mol": -133.4, "centre": "Si2", "centre's_charge": 1.45, "centre's_neighbours": [{"atoms": "Si2–H3", "group": "H₂, which leaves", "length_ang": 4.185, "bond_order": 0, "charge": -0.0}, {"atoms": "Si2–O1", "group": "OH", "length_ang": 1.697, "bond_order": 0.67, "charge": -0.89, "hydrogen_bonds_accepted": 1}, {"atoms": "Si2–F4", "group": "F", "length_ang": 1.73, "bond_order": 0.46, "charge": -0.68, "hydrogen_bonds_accepted": 0}, {"atoms": "Si2–F5", "group": "F", "length_ang": 1.789, "bond_order": 0.42, "charge": -0.66, "hydrogen_bonds_accepted": 1}, {"atoms": "Si2–H10", "group": "H", "length_ang": 1.484, "bond_order": 0.85, "charge": -0.24}, {"atoms": "Si2–H11", "group": "H", "length_ang": 1.485, "bond_order": 0.84, "charge": -0.26}], "imaginary_modes_counted_as_real_per_cm": ["48i", "9i"]}], "barrier": {"at_25_C_kJ_per_mol": {"ωB97M-V": 64.4, "PBE0-D3(BJ)": 56.8, "r²SCAN-D4": 45.0, "LC-ωPBE-D3(BJ)": 71.2, "CCSD(T)": 72.5, "ωB97M-V in C-PCM": 56.4}, "range_over_the_methods_kJ_per_mol": 27.5, "that_range_as_percent_of_ωB97M-V's_barrier": 43, "by_ωB97M-V_it_runs": "from the separate reactants to saddle 2", "its_parts_by_ωB97M-V_kJ_per_mol": {"energy_in_a_vacuum": -38.6, "the_continuum": 40.5, "zero_point_energy": 7.1, "thermal_enthalpy": -7.0, "minus_T_times_entropy": 62.4}, "the_same_rise_by_the_structures'_B3LYP-D4_kJ_per_mol": 75.3}, "rates": [{"celsius": 25, "barrier_by_ωB97M-V_kJ_per_mol": 64.4, "log10_of_the_rate_per_second_with_1_mol_per_L_of_etchant": {"ωB97M-V": 1.5, "PBE0-D3(BJ)": 2.8, "r²SCAN-D4": 4.9, "LC-ωPBE-D3(BJ)": 0.3, "CCSD(T)": 0.1, "ωB97M-V in C-PCM": 2.9}, "log10_of_the_dilute_rate_constant_from_the_separate_reactants_by_ωB97M-V_L_per_mol_s": 1.5}, {"celsius": 80, "barrier_by_ωB97M-V_kJ_per_mol": 75.2, "log10_of_the_rate_per_second_with_1_mol_per_L_of_etchant": {"ωB97M-V": 1.7, "PBE0-D3(BJ)": 2.9, "r²SCAN-D4": 4.7, "LC-ωPBE-D3(BJ)": 0.7, "CCSD(T)": 0.5, "ωB97M-V in C-PCM": 2.9}}], "net_reaction": {"about": "That bond's reaction with the neutral reagent, between separate molecules in the continuum with no explicit water, each at 1 mol/L but for water, which is pure. Against eight measured equilibria, ωB97M-V's net reactions are 28 kJ/mol (109%) too favourable for the four in which HF replaces a borate's OH, and 6 (47%) off on average for the rest. Against the NBS tables (Wagman et al., J. Phys. Chem. Ref. Data 11, Suppl. 2, 1982), ωB97M-V in SMD hydrates a lone HF 14 kJ/mol (43%) too weakly, and a water 4 kJ/mol (16%) too strongly, which by itself makes the side with HF too high.", "smiles": "F + O[SiH3] >> O[SiH2]F + [H][H]", "free_energy_at_25_C_kJ_per_mol": {"ωB97M-V": -118.0, "PBE0-D3(BJ)": -109.0, "r²SCAN-D4": -124.3, "LC-ωPBE-D3(BJ)": -112.5, "CCSD(T)": -117.4, "ωB97M-V in C-PCM": -122.9}, "energy_without_thermal_terms_by_ωB97M-V_kJ_per_mol": -114.9}, "starts_in_the_search": 9901, "series": ["Si–H, with H or OH on the centre, in which what changes is the number of OH groups on the centre", "SiH₂(OH)–H with each etchant"], "structures_ang": {"the separate cluster": ["O 1.187 0.352 0.331", "Si -0.380 0.057 -0.139", "H 1.720 -0.392 0.653", "H -0.431 -0.914 -1.261", "H -1.188 -0.471 0.990", "H -0.908 1.368 -0.574"], "the reactants' complex": ["O 0.976 -0.046 -0.544", "Si 2.407 -0.014 -1.376", "H 3.303 -0.982 -0.703", "F -2.016 -0.794 1.977", "F -2.953 0.736 0.556", "O -0.604 -2.315 0.162", "O 0.512 0.270 2.257", "O -1.091 1.447 -1.223", "H 0.217 0.549 -0.831", "H 3.014 1.341 -1.343", "H 2.210 -0.412 -2.793", "H -2.516 -0.005 1.252", "H 0.007 -1.612 -0.139", "H -1.153 -1.860 0.835", "H 0.791 0.179 1.324", "H -0.395 -0.104 2.256", "H -1.798 1.229 -0.567", "H -0.911 2.392 -1.099"], "saddle 1": ["O 2.377 2.564 -1.079", "Si 1.781 1.099 -0.407", "H 2.683 0.084 -0.999", "F -2.297 -1.096 -1.521", "F 1.052 -0.755 0.606", "O -0.714 -0.022 2.372", "O -2.879 0.533 0.697", "O -0.186 -2.147 -1.075", "H -0.316 -3.031 -0.697", "H 0.385 1.057 -0.900", "H 1.985 1.454 1.011", "H 0.326 -1.612 -0.378", "H -0.005 -0.291 1.724", "H -0.368 0.772 2.806", "H -2.699 -0.019 -0.087", "H -2.119 0.359 1.299", "H 2.389 2.610 -2.047", "H -1.393 -1.559 -1.324"], "intermediate 1": ["O -0.095 -0.868 -0.346", "Si 1.617 -1.630 -0.056", "H 0.928 -2.634 0.797", "F 3.179 -2.366 0.276", "F -1.776 -2.294 -1.196", "O -0.815 2.789 0.696", "O -1.008 0.335 1.907", "O -0.063 1.579 -1.659", "H -0.064 -0.045 -0.891", "H 2.071 -0.328 0.501", "H 1.770 -1.874 -1.517", "H -1.002 -1.635 -0.815", "H -0.961 1.949 1.200", "H -1.688 3.207 0.642", "H -1.910 0.031 2.084", "H -0.712 -0.179 1.109", "H 0.838 1.863 -1.875", "H -0.312 2.101 -0.856"], "saddle 2": ["O 0.703 0.206 -0.908", "Si 0.958 -1.308 -1.564", "H 1.617 -1.858 0.011", "F 0.410 -0.831 -3.102", "F 0.735 -2.006 1.971", "O -1.716 1.894 1.613", "O 0.796 0.712 1.775", "O -1.703 1.479 -1.109", "H 0.842 0.348 0.063", "H -0.069 -2.358 -1.377", "H 2.317 -1.682 -2.024", "H 1.182 -1.947 0.924", "H -1.804 1.780 0.634", "H -2.437 1.370 1.993", "H -0.110 1.100 1.822", "H 0.698 -0.225 2.047", "H -1.600 2.289 -1.629", "H -0.818 1.036 -1.141"], "the products' complex": ["O 0.921 -0.403 1.280", "Si -0.551 -0.262 2.112", "H 1.606 1.794 -0.825", "F -0.448 -1.930 2.560", "F -0.656 1.460 1.639", "O 0.875 -1.989 -0.944", "O -0.585 -0.240 -2.483", "O -1.396 1.972 -0.964", "H -1.131 1.796 -0.038", "H -0.532 0.161 3.535", "H -1.812 -0.512 1.368", "H 0.379 -2.797 -0.745", "H 0.911 -1.490 -0.090", "H 1.219 0.432 0.887", "H -0.053 -0.890 -1.959", "H 0.000 0.036 -3.204", "H -1.089 1.187 -1.469", "H 2.341 1.676 -0.660"]}, "run_times": ["search by a learned potential (OrbMol-v2) plus a model of solvation, 2 runs (12 to 18 atoms): 333 to 1,349 s each on 16 vCPUs (AMD EPYC).", "convergence of saddles, with the descents to their ends, by B3LYP-D4 in C-PCM water, in PySCF, 2 runs (18 atoms): 364 to 510 s each on 4 vCPUs (Intel Xeon).", "relaxation of the lowest candidates by B3LYP-D4 in C-PCM water, in PySCF, 8 runs (2 to 18 atoms): 12 to 273 s each on 4 vCPUs (AMD EPYC, Intel Xeon).", "vibrations by B3LYP-D4 in C-PCM water, in PySCF, 5 runs (18 atoms): 164 to 210 s each on 16 vCPUs (AMD EPYC, Intel Xeon).", "search by a learned potential (OrbMol-v2) plus a model of solvation, 4 runs (2 to 6 atoms): 11 to 99 s each on 4 vCPUs (AMD EPYC).", "vibrations by B3LYP-D4 in C-PCM water, in PySCF, 5 runs (2 to 12 atoms): 4 to 189 s each on 4 vCPUs (AMD EPYC).", "def2-TZVPD single points in PySCF, in four functionals in SMD water, and in ωB97M-V also in C-PCM and a vacuum, 10 runs (2 to 18 atoms): 5 to 304 s each on 4 vCPUs (AMD EPYC, Intel Xeon)."]}